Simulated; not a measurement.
{"material": "amorphous Hf₄₇Ti₂₉Lu₂₄ oxide", "nominal_atomic_percent": {"Hf": 16.32, "Lu": 8.33, "O": 65.28, "Ti": 10.07}, "how_its_cells_were_made": "The learned potential PET-MAD-S 1.6 cooled 6 melts of about 98 atoms (starting temperature 4400 to 4500 K) at 97 to 98 K/ps, with its pressure corrected to DFT's, to 45% of their starting temperature, and then to 300 K in a few ps. VASP, in r²SCAN+rVV10 without spin, then relaxed each glass's atoms and volume at 0 K. Springs kept the hot anions from pairing. So fast a quench leaves more disorder than a real glass has, and the composition may really crystallise or unmix.", "cell": "Number 2 of 5. One cell's values scatter about the glass's.", "atoms_in_the_cell": {"Hf": 16, "Lu": 8, "O": 64, "Ti": 10}, "structure": {"method": "A learned potential's quench, last relaxed in r²SCAN+rVV10 by our DFT code.", "cubic_cell_side_angstrom": 10.626, "positions_angstrom": {"Hf": [[7.72, 9.26, 9.74], [7.63, 2.66, 5.41], [5.65, 3.63, 7.96], [6.85, 5.88, 10.22], [3.29, 1.01, 2.57], [1.49, 9.26, 9.49], [7.94, 2.43, 0.21], [0.2, 1.74, 4.93], [2.31, 8.18, 3.32], [7.2, 0.4, 3.27], [9.58, 7.21, 0.92], [4.3, 8.28, 8.35], [0.34, 4.86, 5.65], [6.32, 7.53, 2.56], [0.09, 10.3, 1.79], [5.87, 0.56, 8.16]], "Lu": [[2.57, 1.59, 7.2], [3.38, 3.41, 10.37], [5.81, 3.68, 2.32], [9.61, 8.17, 4.03], [7.4, 9.01, 6.18], [0.46, 1.98, 10.04], [4.72, 10.27, 5.04], [4.11, 6.2, 4.92]], "O": [[9.98, 6.07, 4.4], [2.17, 5.57, 6.03], [3.3, 1.51, 4.48], [8.93, 10.0, 2.85], [4.05, 2.53, 1.55], [2.83, 9.86, 8.11], [4.19, 4.2, 3.9], [4.49, 6.57, 7.03], [3.75, 3.6, 6.84], [6.57, 3.87, 10.56], [0.2, 5.73, 1.67], [1.03, 3.0, 6.23], [8.74, 4.41, 5.87], [5.39, 9.31, 6.91], [10.57, 0.43, 8.45], [6.03, 3.88, 5.97], [0.34, 8.41, 7.97], [9.25, 2.66, 9.19], [8.33, 6.87, 2.73], [1.62, 4.87, 8.81], [4.33, 4.75, 9.04], [6.7, 8.99, 3.92], [7.53, 4.08, 3.64], [6.14, 6.28, 4.07], [0.29, 8.29, 2.34], [0.51, 3.72, 3.77], [7.04, 5.13, 8.25], [4.25, 7.77, 2.15], [0.68, 7.38, 10.31], [5.95, 2.2, 4.13], [1.27, 0.11, 0.17], [8.99, 1.97, 3.82], [10.18, 5.9, 7.37], [9.48, 9.46, 5.75], [4.98, 2.08, 9.14], [5.73, 5.81, 1.36], [7.95, 6.96, 5.81], [2.94, 5.39, 0.84], [1.01, 8.34, 4.95], [6.93, 1.78, 1.8], [2.34, 6.16, 3.38], [9.31, 1.7, 6.31], [4.63, 1.18, 6.61], [5.67, 9.57, 9.41], [9.53, 9.19, 0.15], [7.3, 7.85, 0.62], [3.16, 8.36, 10.35], [2.27, 9.91, 2.37], [2.27, 2.21, 9.12], [7.06, 0.43, 5.29], [7.83, 7.71, 8.31], [9.7, 1.39, 1.06], [1.27, 0.33, 5.91], [0.79, 1.16, 3.04], [5.0, 0.08, 2.91], [8.87, 6.01, 10.14], [5.2, 7.01, 9.72], [7.11, 2.16, 7.53], [7.84, 10.25, 7.83], [1.2, 3.22, 1.19], [3.7, 8.38, 4.72], [7.6, 0.68, 9.88], [8.97, 3.76, 1.42], [2.46, 7.13, 8.29]], "Ti": [[4.54, 2.94, 5.11], [8.33, 6.17, 7.43], [3.98, 6.9, 0.55], [8.07, 5.59, 4.34], [3.1, 5.36, 7.69], [0.77, 6.49, 8.74], [10.13, 2.82, 2.31], [8.96, 1.2, 8.05], [0.52, 9.34, 6.39], [1.58, 4.91, 2.18]]}}, "density": {"method": "The volume that VASP's r²SCAN+rVV10 gave after the learned potential's quench.", "known_error": "It was 4% from the measured density (root mean square) in 45 oxide glasses and dense films.", "g_per_cm3": 7.97}, "thermal_conductivity": {"method": "Calculated by the harmonic theory of Allen and Feldman, in r²SCAN+rVV10 without spin, by our plane-wave PAW DFT code. That relaxed the cell's atoms again at its volume, to 0.003 eV/Å, and found its force constants by perturbation theory, at 500 eV and Γ. They were interpolated to 4×4×4 wavevectors, with the long-ranged forces of the Born charges. A mode's diffusivity sums its couplings to the others by the heat flux, and we gave that sum's delta function a Gaussian's standard deviation of 1.2 meV, which is four spacings of the lower half of the modes. The modes have Bose–Einstein statistics, and the structure is frozen at every temperature. Anharmonicity, the long free paths of sound waves, any electrons' heat and a film's interfaces are left out.", "known_error": "It usually reads low, and it failed its check on films. For about 55 bulk oxide glasses at room temperature, it gave a median 0.8 of the measured value, and 0.65 to 1.1 for eight in ten. About a quarter of those were measured as diffusivities, which we multiplied by our own heat capacities. For 19 oxide and nitride films the median was 0.8 too, but that range was 0.5 to 1.6, and it predicted the changes between one laboratory's films no better than assuming none. In–Zn and In–Ga–Zn oxides read 0.45 to 0.75, and no oxide of Hf or Zr could be checked. Other temperatures are nearly unchecked, and the cold values can be much lower still, as Si₃N₄'s was at 100 K.", "at_300_k_w_per_m_k": 0.809, "along_x_y_and_z_at_300_k_w_per_m_k": [0.787, 0.807, 0.833], "by_temperature_w_per_m_k": {"100 K": 0.389, "150 K": 0.543, "200 K": 0.661, "250 K": 0.747, "300 K": 0.809, "400 K": 0.886, "500 K": 0.93, "600 K": 0.956}}, "dielectric_response": {"method": "Perturbation theory in r²SCAN+rVV10 by our DFT code, on a shifted 2×2×2 mesh, with the ions' part from the harmonic modes at Γ. One soft mode can dominate that part in a cell.", "known_error": "These weren't themselves checked against measurements. In 356 oxide cells both constants were a median 2% above those of a method in VASP, whose static constant erred by about 25% against measured oxides. That one was 1.6 to 1.8 times too high for five of nine films with much La or Zr, and only 0.4 to 0.6 of the four highest measured constants, those of Nb₂O₅, SrTa₂O₆, LaLuO₃ and a bismuth borate.", "electronic_dielectric_constant": 4.54, "static_dielectric_constant": 24.4, "mean_born_charges_e": {"Hf": 5.07, "Lu": 3.83, "O": -2.46, "Ti": 4.56}}, "notes_on_the_results": {"remarks": ["One melt gave no relaxation. The relaxation stalled."]}, "run_times": ["r²SCAN+rVV10 relaxation, perturbation theory with a field and Allen–Feldman sums in our DFT code (98 atoms): 716 s on 16 vCPUs (AMD EPYC)."]}